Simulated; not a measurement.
{"formula": "InAl2Sb3", "space_group": "Cc", "property": "piezoelectric response", "method": {"name": "r²SCAN+rVV10, from the Berry phases and stresses of strained cells, the Born charges and the vibrations at Γ, at 0 K, with the response to a field in r²SCAN", "program": "dft", "known_error": "In our tests of r²SCAN on three crystals like wurtzite, d₃₃ was 2 to 20% from the measured one, and a soft crystal's coefficients, or those whose electrons' and atoms' parts largely cancel, can be much further off."}, "notes": ["The coefficients are the independent ones of one domain, in Voigt's notation, with x along a and y in the plane of a and b. e is for a held strain, and d for a free crystal.", "The values leave out spin–orbit coupling.", "The remaining notes are on the crystal's structure and ground state.", "The gap in r²SCAN+rVV10 is typically 20 to 30% too narrow, by our tests.", "With spin–orbit coupling a gap in r²SCAN+rVV10 is usually too narrow, so it needn't be nearer the real one than the gap without."], "caution": "Some of these results are doubtful; see the notes after them.", "structure": {"cell": {"a": 7.675, "b": 13.308, "c": 7.675, "beta": 109.31}, "sites": [["In", "4a", 0, 0.0856, 0], ["Al", "4a", 0.0003, 0.253, 0.5006], ["Al", "4a", 0.0006, 0.4171, 1.0001], ["Sb", "4a", 0.1111, 0.4177, 0.3686], ["Sb", "4a", 0.1311, 0.2583, 0.8701], ["Sb", "4a", 0.1344, 0.0909, 0.3869]], "relaxed_in": "r²SCAN+rVV10", "starting_structure": "a calculated one from the Alexandria database"}, "values": {"largest_longitudinal_e_C_per_m2": 0.1, "largest_longitudinal_d_pC_per_N": 1.3, "largest_shear_d_pC_per_N": 2.3, "size_of_hydrostatic_d_pC_per_N": 0.0, "largest_longitudinal_g_mV_m_per_N": 11.5, "largest_thickness_coupling_k2_percent": 0.1, "largest_shear_thickness_coupling_k2_percent": 0.2, "largest_clamped_film_e31f_C_per_m2": 0.09, "largest_harvesting_figure_GPa": 0.1, "e_C_per_m2": {"e11": 0.06, "e12": -0.07, "e13": 0.01, "e15": 0.05, "e24": 0.04, "e26": -0.06, "e31": 0.04, "e32": 0.06, "e33": -0.1, "e35": -0.01}, "d_pC_per_N": {"d11": 0.8, "d12": -0.9, "d13": 0.1, "d15": 1.3, "d24": 1.0, "d26": -1.7, "d31": 0.6, "d32": 0.8, "d33": -1.3, "d35": -0.1}, "elastic_constants_GPa": {"C11": 97.1, "C12": 34.9, "C13": 28.9, "C22": 97.3, "C23": 29.0, "C33": 103, "C44": 25.5, "C55": 25.2, "C66": 31.2, "C15": 8.3, "C25": -8.2, "C35": 0.0, "C46": -8.2}}, "ground_state": {"method": "r²SCAN+rVV10", "program": "dft", "energy_above_hull_meV_per_atom": 1, "magnetic_order": "none"}, "notes_on_the_results": {"notes": ["The longitudinal e is largest in size along (x, y, z) = (0.01, 0.00, 1.00), at −0.10 C/m². Of that, −0.70 comes from the electrons with the atoms held, and +0.60 from the atoms' shifts.", "A plate's most nearly longitudinal thickness vibration has a coupling k² of up to 0.1%, with the plate's normal along (x, y, z) = (0.00, 0.00, 1.00). Along it, the static permittivity with the cell held is 12.9, and the stiffness against stretching is 103 GPa. A shear thickness vibration's k² is up to 0.2%, with the normal along (x, y, z) = (−0.28, 0.50, 0.82). Its motion is along (x, y, z) = (−0.41, 0.71, −0.58), with an e of 0.08 C/m² in size and a stiffness at zero field of 37.1 GPa. The static permittivity along that normal is 12.9.", "In a film that its substrate holds in the plane, the transverse coefficient e₃₁,f, which is the charge on its faces for a stretch in the plane, is up to 0.09 C/m² in size, with the film's normal along (x, y, z) = (−0.82, 0.00, 0.57). With that normal, e₃₁,f is −0.09 C/m² for a stretch along (x, y, z) = (0.57, 0.00, 0.82), against +0.08 for one across that. Of the −0.09, −0.61 comes from the electrons with the atoms held, and +0.52 from the atoms' shifts, to which the vibration at 313 cm⁻¹ (82% Al and 18% Sb, by kinetic energy) gives +0.29. The harvesting figure e₃₁,f²/ε is up to 0.1 GPa, with the normal along (x, y, z) = (−0.82, 0.00, 0.57), where the film's relative permittivity is 12.8.", "In size, the largest longitudinal d is 1.3 pC/N, along (x, y, z) = (0.01, 0.00, 1.00). The largest voltage coefficient g of a plate with electrodes on its faces, which is d over the free crystal's permittivity, both along its normal, is 11.5 mV m/N, along (x, y, z) = (0.00, 0.00, 1.00). The largest shear coefficient of any cut is 2.3 pC/N in size, with the field along (x, y, z) = (−0.81, 0.00, 0.58), and the shear in the plane normal to the field. The hydrostatic coefficient, which is the polarisation that an equal pressure on all sides gives, is 0.0 pC/N in size.", "The electrons' and the atoms' parts largely cancel, so e and the figures that follow from it are rough."]}, "run_times": {"this_property": ["r²SCAN+rVV10 finite-difference Γ-point phonons with their ground state (12 atoms, 4×4×4 k-mesh): 2.7 min on 16 vCPUs (AMD EPYC).", "r²SCAN DFPT permittivity and Born charges with their ground state (12 atoms, 4×4×4 k-mesh, 6×6×6 k-mesh for the density and further k-points of its own for the field's response): 3.2 min on 16 vCPUs (AMD EPYC).", "r²SCAN+rVV10 single point with Berry-phase polarisation, 9 runs (12 atoms, 5×5×5 k-mesh): 46 to 72 s each on 16 vCPUs (AMD EPYC), summing to 9.2 min.", "Together these used 4.0 vCPU-hours."]}}